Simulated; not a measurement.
{"formula": "HfMoAl", "space_group": "Amm2", "property": "optical response and colour of a metal", "method": {"name": "r²SCAN", "program": "dft", "known_error": "In our tests on 21 metals, its reflectance near 633 nm missed the measured one by 4 percentage points in the median, but by 19 to 28 in copper, TiN and AuAl₂, and in an earlier test by 38 in VN."}, "notes": ["The spectrum is that of independent particles, without local fields or spin–orbit coupling. The free electrons' damping isn't calculated, but taken as 0.1 eV. The transitions between bands are smeared by 0.1 eV, and their lifetimes, which would smooth peaks and dips, are left out.", "A reflectance is a flat surface's at normal incidence, and the colour is that of its mirror reflection in daylight. They and ε are means over polarisations. The film is free-standing and has that mean ε, and the sunlight is AM1.5G. The sphere is far smaller than the wavelength, and a value for a range is a mean over photon energy.", "The lowest plasmon is taken as the first energy at which ε₁ rises through zero with an ε₂ under 2, or under 5 if that zero is sharp. The strongest peak of energy loss can lie far higher. Over 8 eV ε₁ often grazes zero, so the plasmon can be many eV wide, and another zero could have counted. Its energy hasn't been tested against measurement."], "values": {"unscreened_plasma_energy_of_free_electrons_eV": 2.45, "least_unscreened_plasma_energy_over_polarisations_eV": 2.28, "polarisation_of_plasmon_and_onset": "along b", "lowest_plasmon_eV": 18.89, "interband_onset_eV": null, "reflectance_percent": {"450 nm": 56, "550 nm": 58, "633 nm": 60, "650 nm": 60}, "permittivity_at_633_nm": {"ε1": -2.1, "ε2": 28}, "interband_ε2": {"0.5 eV": 98, "0.75 eV": 60, "1 eV": 44, "1.25 eV": 38, "1.5 eV": 31, "2 eV": 27, "3 eV": 17, "5 eV": 8.8}, "plasmonic_quality_−ε1/ε2_at_633_nm": 0.07, "colour_CIELAB": {"L*": 81, "a*": 1, "b*": 2, "C*": 3}, "sunlight_absorbed_by_an_opaque_piece_percent": 39, "daylight_through_a_10_nm_film_percent": 18, "width_of_hyperbolic_range_eV": 0.0, "absorption_of_a_small_sphere_in_water_um2_per_um3": {"400 to 700 nm": 13, "700 to 1350 nm": 4.2}, "mean_interband_ε2_from_800_to_2500_nm": 49}, "structure": {"cell": {"a": 8.714, "b": 5.263, "c": 9.166}, "sites": [["Hf", "4c", 0.185, 0, 0], ["Hf", "4c", 0.3142, 0, 0.3359], ["Mo", "2a", 0, 0, 0.5011], ["Mo", "2b", 0.5, 0, 0.8397], ["Mo", "4d", 0, 0.2423, 0.2575], ["Al", "4c", 0.2508, 0, 0.6745], ["Al", "4e", 0.5, 0.2449, 0.0847]], "relaxed_in": "r²SCAN", "starting_structure": "a calculated one from the Materials Project"}, "ground_state": {"method": "r²SCAN", "program": "dft", "energy_above_hull_meV_per_atom": 11, "magnetic_order": "none"}, "notes_on_the_results": {"notes": ["The DFT code found the electrons' ground state again for the spectrum, with its own PAW datasets, at the structure that an earlier build had relaxed. The spectrum's ε₁ includes, at each photon energy, the part from the empty bands above those that are summed, and from the atoms' cores where their datasets allow that.", "The free electrons' plasma energy is 2.45 eV (2.3 along a, 2.6 along b and 2.5 along c). The plasmon is given for light polarised along b, where the crystal conducts best. That polarisation's ε₁ first rises through zero at 1.51 eV, but with an ε₂ of 27 that is too damped to count as a plasmon. The lowest zero that is sharp, or has little loss, is the plasmon at 18.89 eV.", "For light polarised along b, the ε₂ of the transitions between bands is already over 1 at 0.3 eV, the lowest energy that is looked at, so no onset is given. A clear window, in which it stays under 1 just above the plasmon, is looked for only where the plasmon lies under 5 eV.", "The absorption of a small sphere of it in water has no strong, clear peak between 0.5 and 5 eV, but rises to 58 μm² per μm³ by 5 eV. The sphere's plasmon needs ε₁ near −3.5 and a small ε₂.", "From 1.11 eV to 1.94 eV, ε₁ is negative for one polarisation and positive for another, and that is the widest of several such stretches. But to count as hyperbolic it has to be larger in size than ε₂ in both, and no such range is 0.05 eV wide. Within that stretch it comes nearest at 1.84 eV, where ε is −3.4 + 28i along a, 3.7 + 29i along b and 0.12 + 30i along c."]}, "run_times": {"this_property": ["r²SCAN single point with independent-particle optics (12 atoms, 320 k-points, 104 empty bands, k·p interpolation between the k-points): 54 s on 16 vCPUs (Intel Xeon)."]}}